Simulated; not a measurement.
{"formula": "BaGe2", "space_group": "I4_1/amd", "property": "relaxed structure and ground state", "method": {"name": "revPBE", "program": "dft", "in_general": "The crystal is relaxed with density functional theory in a plane-wave PAW code, using revPBE, a GGA functional, with spin. DFT starts from a learned potential's guess (PET-MAD or PET-OMat) where that lies near the starting structure, and from the starting structure too where the guess goes far. A few collinear magnetic orders are tried wherever a moment survives, and the relaxation keeps the starting symmetry unless such an order lowers it. All this is at 0 K, for perfectly ordered crystals, without zero-point energy, spin–orbit coupling, a Hubbard U or long-range dispersion forces."}, "values": {"volume_Å3_per_atom": 29.52, "density_g_per_cm3": 5.3, "formation_energy_eV_per_atom": -0.497, "band_gap_eV": 0.0, "magnetic_order": "none"}, "structure": {"origin_choice": 2, "cell": {"a": 4.862, "c": 14.986}, "sites": [["Ba", "4a", 0, 0.75, 0.125], ["Ge", "8e", 0, 0.25, 0.2916]], "relaxed_in": "revPBE", "starting_structure": "a measured one from the Crystallography Open Database", "before_relaxation": {"space_group": "I4_1/amd", "origin_choice": 2, "cell": {"a": 4.769, "c": 14.737}, "sites": [["Ba", "4a", 0, 0.75, 0.125], ["Ge", "8e", 0, 0.25, 0.2918]]}}, "measured": ["Measured at an unlisted temperature: a = 4.769 Å and c = 14.737 Å (Zeitschrift für Naturforschung B 35, 397, 1980; COD 7221343). That crystal was made under high pressure. The relaxed volume is 5.7% larger. In the measured cell, the relaxed fractional coordinates put every atom within 0.01 Å of its measured place."], "notes_on_the_results": {"notes": ["Relaxed BaGe₂: space group I4_1/amd, 6 atoms in the primitive cell, 29.52 Å³ per atom, 5.30 g/cm³", "Neighbours: Ba has 12 Ge (4 at 3.48 and 8 at 3.66 Å). Ge has 3 Ge (1 at 2.50 and 2 at 2.73 Å) and 6 Ba (2 at 3.48 and 4 at 3.66 Å).", "Formation energy: −0.497 eV per atom, from bcc Ba (space group Im-3m) and Ge (space group Fd-3m).", "Magnetism: no moments survive from a start with parallel spins.", "Band gap (revPBE): none, so it is a metal. The density of states at the Fermi level, averaged over about 0.1 eV, is 0.42 per eV per atom."]}, "run_times": {"this_calculation": ["revPBE single point, 4 runs (6 atoms): from 5 s (200 k-points, light settings) to 7 s (200 k-points, spin-polarised, light settings) on 4 vCPUs (AMD EPYC), summing to 25 s.", "revPBE relaxation (6 atoms, 243 k-points, 5 steps): 10 s on 4 vCPUs (AMD EPYC).", "revPBE single point with band energies (6 atoms, 243 k-points, bands at 128 k-points): 10 s on 4 vCPUs (AMD EPYC).", "Together these used 3.0 vCPU-minutes."]}}